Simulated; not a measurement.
{"formula": "KGaGeTe3", "space_group": "Cmcm", "property": "electric field gradients and quadrupole couplings", "method": {"name": "r²SCAN+rVV10", "program": "dft", "known_error": "In our tests on 74 crystals, 83 quadrupole couplings of various elements lay typically 10% from the measured ones, and within 25% four times in five, though small ones can be far off."}, "notes": ["The gradients are for atoms at rest. Vzz is the tensor's principal value of largest size. A coupling is the size of eQVzz/h, for the isotope's tabulated quadrupole moment Q (Stone, IAEA, INDC(NDS)-0833, 2021). A site's number counts its element's sites in the structure's order.", "Spin–orbit coupling is left out, which can move the gradients at and beside Te. In our tests it moved some heavy elements' by next to nothing, and Bi's in Bi₂Se₃ by over half."], "caution": "Some of these results are doubtful; see the notes after them.", "structure": {"cell": {"a": 4.313, "b": 15.425, "c": 11.231}, "sites": [["K", "4c", 0, 0.2527, 0.25], ["Ga", "4c", 0, 0.5446, 0.25], ["Ge", "4a", 0, 0, 0], ["Te", "4c", 0, 0.9385, 0.25], ["Te", "8f", 0, 0.3692, 0.5529]], "relaxed_in": "r²SCAN+rVV10", "starting_structure": "a calculated one from the Open Quantum Materials Database"}, "values": {"sites": {"K": {"Vzz_1e21_V_per_m2": -0.27, "asymmetry": 0.24, "isotope": "39K", "quadrupole_coupling_size_MHz": 0.389, "highest_NQR_line_MHz": 0.197}, "Ga": {"Vzz_1e21_V_per_m2": -4.91, "asymmetry": 0.42, "Vzz_axis": "along c", "isotope": "69Ga", "quadrupole_coupling_size_MHz": 20.3, "highest_NQR_line_MHz": 10.4}, "Ge": {"Vzz_1e21_V_per_m2": 1.43, "asymmetry": 0.39, "isotope": "73Ge", "quadrupole_coupling_size_MHz": 6.8, "highest_NQR_line_MHz": 1.12}, "Te1": {"Vzz_1e21_V_per_m2": 12.6, "asymmetry": 0.84}, "Te2": {"Vzz_1e21_V_per_m2": 24.2, "asymmetry": 0.14}}}, "ground_state": {"method": "r²SCAN+rVV10", "program": "dft", "energy_above_hull_meV_per_atom": 39, "magnetic_order": "none"}, "notes_on_the_results": {"notes": ["By Löwdin's projections, Ga's p orbital along the axis of Vzz holds 0.65 electrons, and the two across it 0.63 each on average. These counts move charge from anions to cations, so they compare only between sites with like neighbours, and to about 0.03 electron. In our tests an imbalance of under 0.2 electron followed the gradient poorly.", "At K, Ge, Te1 and Te2, a coarser mesh of k-points may change the gradient by up to a quarter, or by 0.04 × 10²¹ V/m² where it is small.", "Where the asymmetry is near 1, Vzz's sign and axis say little.", "The remaining notes are on the crystal's structure and ground state.", "The ground state's bands, in r²SCAN+rVV10, touch or overlap only slightly, and that functional can close a real gap."]}, "run_times": {"this_property": ["r²SCAN+rVV10 single point with electric field gradients, 2 runs (12 atoms): 8 s (288 k-points) and 28 s (600 k-points) on 16 vCPUs.", "r²SCAN+rVV10 single point (12 atoms, 288 k-points): 29 s on 16 vCPUs (Intel Xeon).", "Together these used 17 vCPU-minutes."]}}